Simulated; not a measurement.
{"formula": "YbVO4", "space_group": "I4_1/amd", "property": "a calculation that gave no result", "of": "the electronic and static permittivities, Born charges and optical vibrations at Γ", "method": {"name": "the dielectric response, starting from the crystal as relaxed in B3LYP", "program": "our DFT code", "in_general": "Perturbation theory gives the electronic permittivity and, except in most magnets, the Born charges. Where it can't take the ground state's functional, another stands in. Harmonic vibrations give the ions' part. Against measurements, r²SCAN's electronic permittivity was typically 5% off (HSE06's 2%), at worst 31% high or 66% low, and the top frequency 3%. Across 120 crystals, r²SCAN's static permittivity was typically 4% off below 20, and 21% above. Our DFT code gives the electrons' response and force constants. A repeat uses VASP. Our own scripts take slopes where runs give only forces or Berry phases, impose symmetry and sum rules, find the modes, and apply Gonze and Lee's formulas."}, "notes": ["Its times may leave out other runs that it had begun."], "structure": {"origin_choice": 2, "cell": {"a": 7.104, "c": 6.281}, "sites": [["Yb", "4a", 0, 0.75, 0.125], ["V", "4b", 0, 0.25, 0.375], ["O", "16h", 0, 0.0651, 0.2017]], "relaxed_in": "B3LYP", "starting_structure": "a calculated one from the Materials Project"}, "notes_on_the_results": {"notes": ["The electrons, or their response, did not reach self-consistency."]}, "run_times": {"this_calculation": ["Our DFT code, B3LYP DFPT Γ-point phonons with their ground state, with its SCF unconverged (24 atoms, 16 k-points, spin-polarised): 2.1 min on 32 vCPUs (Intel Xeon).", "Our DFT code, B3LYP DFPT Γ-point phonons with their ground state, stopped by an error (24 atoms, 16 k-points, spin-polarised): 11 min on 32 vCPUs (AMD EPYC).", "Together these used 7.2 vCPU-hours."]}}